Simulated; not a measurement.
{"formula": "Nb2NiRuSn2", "space_group": "I-42d", "property": "point defect", "of": {"defect": "B on Sn's site"}, "method": {"name": "HSE06 supercell at one k-point, with the atoms held where r²SCAN left them after a search in PBEsol, and corrected for its size", "program": "VASP 6.6.1, with our DFT code for the band gap and the permittivities, and pydefect 0.10.1 for the correction"}, "notes": ["Charges from +1 to −1 were calculated, in a supercell of 60 atoms whose images lie 11.4 Å apart. There, at one mean-value k-point, away from Γ, VASP relaxed nine defect structures with PBEsol, and then, with r²SCAN, the best at each charge that the defect held. A relaxation stops, often at its first step in the second functional, once it is predicted to gain under 4 meV more in the first or 8 meV in the second, and that gain is counted. One that runs out of steps may have up to 50 meV left. The size correction (after Kumagai and Oba) uses a static permittivity of 35 to 36 by axis.", "VASP then ran HSE06 on three of the defect's structures and on the perfect cell, with the atoms held. Those are the states that were stable in r²SCAN or might become so, and the hybrid hasn't tested any other charge. The valence-band top is the perfect cell's highest level, moved by r²SCAN's step from its k-point to the true top, and the gap of 0.6 eV is HSE06's by our DFT code. These values leave out spin–orbit coupling, which hardly changes the ground state's gap.", "Only the nearest neighbours are listed, so longer bonds may be left out.", "The remaining notes are on the crystal's structure and ground state.", "In an intermetallic compound, boride, carbide or silicide of a transition metal, the gap in r²SCAN can be too wide as well as too narrow."], "structure": {"cell": {"a": 6.085, "c": 12.134}, "sites": [["Nb", "8d", 0.2532, 0.25, 0.125], ["Ni", "4a", 0, 0, 0], ["Ru", "4b", 0, 0, 0.5], ["Sn", "8d", 0.7626, 0.25, 0.125]], "relaxed_in": "r²SCAN", "starting_structure": "a calculated one from the Open Quantum Materials Database"}, "values": {"host_band_gap_eV": 0.57, "stable_charges": [1, -1], "transition_levels": [{"charges": "+1/-1", "above_valence_band_eV": 0.12, "below_conduction_band_eV": 0.45}]}, "ground_state": {"method": "r²SCAN", "program": "our DFT code", "energy_above_hull_meV_per_atom": 0, "magnetic_order": "none"}, "notes_on_the_results": {"notes": ["As the Fermi level rises through the gap, the defect's charge goes from +1 to −1. (+1/−1) lies 0.12 eV above the valence-band top and 0.45 eV below the conduction-band bottom. It takes more than one electron at once (negative U), and there the charge 0 lies 0.11 eV higher.", "Counting from the valence-band top, the study from r²SCAN's energies, in the same gap, has (+1/−1) at 0.24 eV.", "At a charge of −1, it has 2 Ni at 2.45 to 2.57 Å, 2 Ru at 2.47 Å and 6 Nb at 2.86 to 2.95 Å, where Sn had 2 Ni at 2.59 Å, 2 Ru at 2.68 Å and 6 Nb at 2.99 to 3.10 Å. At a charge of +1, it has 1 Ru at 2.23 Å, 2 Ni at 2.27 to 2.30 Å and 3 Nb at 2.55 to 2.70 Å, where Sn had 2 Ni at 2.59 Å, 2 Ru at 2.68 Å and 6 Nb at 2.99 to 3.10 Å (of which 3 Nb are now 3.27 to 3.63 Å away and 1 Ru is now 3.06 Å away), and lies 0.5 Å off the site."], "on_the_method": {"known_error": "Only two deep acceptors' levels were checked, which were 0.06 and 0.13 eV deeper than measured."}}, "run_times": {"this_property": ["Our DFT code, r²SCAN single point (12 atoms, 75 k-points): 10 s on 4 vCPUs (AMD EPYC).", "Our DFT code, HSE06 single point with band energies (12 atoms, 75 k-points, bands at 5 k-points): 2.4 min on 16 vCPUs (AMD EPYC).", "Our DFT code, r²SCAN single point with band energies (12 atoms, 75 k-points, bands at 4 k-points): 8 s on 4 vCPUs (AMD EPYC).", "Our DFT code, r²SCAN DFPT Γ-point phonons, permittivity and Born charges with their ground state (12 atoms, 200 k-points, further k-points of its own for the field's response): 2.6 min on 16 vCPUs (AMD EPYC).", "pydefect, finite-size charge corrections, 10 runs: 2 to 3 s each on 4 vCPUs (AMD EPYC), summing to 23 s.", "Its runs, timed or not, include those on the perfect crystal, and the semilocal search for the defect's structures."]}}